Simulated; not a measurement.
{"formula": "LaBiIn2Te4", "space_group": "P2/m", "property": "relaxed structure and formation energy", "method": {"name": "r²SCAN+rVV10", "program": "dft"}, "notes": ["A learned potential took the relaxation's first steps, and DFT finished it. No distortion of lower symmetry was looked for, except any that an order of spins or orbitals brings, so the crystal may be unstable against one.", "The values with spin–orbit coupling rest on a further run, with no atom moved. All the others leave it out. In our tests on four compounds of Pb, formation energies lay 0.12 eV per atom below measured enthalpies on average without the coupling, and 0.03 below with it.", "The hull is built from a list of measured and predicted phases of these elements, in the same method. Most of those were relaxed by a learned potential and then loosely by DFT, which in a few left the potential's cell as it was.", "Without spin–orbit coupling, which lowers free atoms of Tl, Pb, Bi and Po, the cohesive energy is too high.", "The states at the Fermi level are averaged over about 0.1 eV.", "A label such as In1 counts that element's sites, in the structure's order.", "Our list of phases has no other structure of this formula, so none was compared."], "structure": {"cell": {"a": 7.919, "b": 4.547, "c": 8.184, "beta": 108.73}, "sites": [["La", "1a", 0, 0, 0], ["Bi", "1e", 0.5, 0.5, 0], ["In", "1f", 0, 0.5, 0.5], ["In", "1g", 0.5, 0, 0.5], ["Te", "2m", 0.2576, 0, 0.7638], ["Te", "2n", 0.2474, 0.5, 0.2367]], "relaxed_in": "r²SCAN+rVV10", "before_relaxation": {"source": "a calculated one from the Alexandria database", "space_group": "P2/m", "cell": {"a": 7.984, "b": 4.599, "c": 8.334, "beta": 108.68}, "sites": [["La", "1a", 0, 0, 0], ["Bi", "1e", 0.5, 0.5, 0], ["In", "1f", 0, 0.5, 0.5], ["In", "1g", 0.5, 0, 0.5], ["Te", "2m", 0.2593, 0, 0.7691], ["Te", "2n", 0.2455, 0.5, 0.2312]]}}, "values": {"formation_energy_eV_per_atom": -0.728, "energy_above_hull_meV_per_atom": 113, "cohesive_energy_eV_per_atom": 3.49, "band_gap_eV": 0.0, "states_at_fermi_level_per_eV_per_atom": 0.03, "unenhanced_sommerfeld_coefficient_mJ_per_K2_per_mol_of_atoms": 0.07, "density_g_per_cm3": 6.47, "volume_Å3_per_atom": 34.88, "magnetic_order": "none", "formation_energy_with_spin_orbit_eV_per_atom": -0.704, "band_gap_with_spin_orbit_eV": 0.0, "states_at_fermi_level_with_spin_orbit_per_eV_per_atom": 0.11, "dimensions_of_bonding": 3, "is_polar": false, "nearest_neighbours_Å": {"Bi–Te": 3.19, "La–Te": 3.21, "In–Te": 3.32}, "neighbours": {"La": "6 Te (4 at 3.21 and 2 at 3.23 Å) [LaTe₆ octahedron]", "Bi": "6 Te (4 at 3.19 and 2 at 3.20 Å) [BiTe₆ octahedron]", "In1": "6 Te (4 at 3.34 and 2 at 3.35 Å) [InTe₆ octahedron, angles 86 to 94°]", "In2": "6 Te at 3.32 Å [InTe₆ octahedron, angles 86 to 94°]", "Te1": "2 Bi at 3.19 Å, 1 La at 3.23 Å and 3 In (1 at 3.32 and 2 at 3.34 Å)", "Te2": "1 Bi at 3.20 Å, 2 La at 3.21 Å and 3 In (2 at 3.32 and 1 at 3.35 Å)"}, "lowest_mixture_of_other_formulas": [{"formula": "La6Te11", "space_group": "C222", "share_of_atoms": 0.354, "formation_energy_eV_per_atom": -1.717, "structure_is_from": "our own calculations"}, {"formula": "BiInTe", "space_group": "Pnma", "share_of_atoms": 0.333, "formation_energy_eV_per_atom": -0.305, "structure_is_from": "OQMD"}, {"formula": "InTe", "space_group": "R3m", "share_of_atoms": 0.278, "formation_energy_eV_per_atom": -0.439, "structure_is_by_analogy": true}, {"formula": "Bi2Te3", "space_group": "R-3m", "share_of_atoms": 0.035, "formation_energy_eV_per_atom": -0.268, "structure_is_from": "the Materials Project"}], "energy_above_that_mixture_meV_per_atom": 113}, "notes_on_the_results": {"notes": ["Through its 6 Te, La shares edges with 2 La, 4 Bi and 6 In, and corners with 6 In. Through its 6 Te, Bi shares edges with 4 La, 2 Bi and 6 In, and corners with 6 In. Through its 6 Te, In1 shares edges with 4 La, 2 Bi and 6 In, and corners with 6 Bi. Through its 6 Te, In2 shares edges with 2 La, 4 Bi and 6 In, and corners with 6 La.", "The formation energy is relative to double hcp La, rhombohedral Bi, fcc In and trigonal Te.", "No lower state came from starting with parallel spins.", "It has no gap, as the valence and conduction bands overlap, by at least 0.23 eV.", "With spin–orbit coupling it has no gap, as the valence and conduction bands overlap by at least 0.73 eV. Without it there is none, as they overlap by at least 0.23 eV. The two overlaps come from different k-points, so a change in them needn't all be the coupling's."], "on_the_method": {"known_error": "On compounds with a large volume per atom in our tests, it missed measured formation enthalpies by 0.06 eV per atom and volumes by 1.7% on average. Its competing phases and elements may have used any of our builds. Put on one zero, their energies agreed within 0.13 meV per atom in nine of ten, but about one magnetic run in fifty ended in another state."}}, "run_times": {"relaxation_and_ground_state": ["The learned potential PET-MAD, first guess at the structure, which DFT may not use (8 atoms): 12 s on 4 vCPUs (AMD EPYC).", "r²SCAN+rVV10 single point, 2 runs (8 atoms): 7 s (120 k-points, light settings) and 8 s (32 k-points, spin-polarised) on 4 vCPUs (AMD EPYC).", "r²SCAN+rVV10 single point, 2 runs (8 atoms, 120 k-points, spin-polarised, light settings): 9 to 11 s each on 16 vCPUs.", "r²SCAN+rVV10 relaxation, 3 runs (8 atoms): from 11 s (72 k-points, 6 steps) to 24 s (336 k-points, 5 steps) on 16 vCPUs (AMD EPYC), summing to 48 s.", "r²SCAN+rVV10 single point with band energies, 2 runs (8 atoms, 168 k-points): 10 s (bands at 10 k-points) and 13 s (bands at 252 k-points) on 16 vCPUs (AMD EPYC).", "r²SCAN+rVV10 single point with density of states (8 atoms, 72 k-points, 576-point k-mesh for the density of states): 14 s on 16 vCPUs (AMD EPYC).", "r²SCAN+rVV10+SOC single point with density of states (8 atoms, 72 k-points, 576-point k-mesh for the density of states): 31 s on 16 vCPUs (AMD EPYC).", "r²SCAN+rVV10+SOC single point with band energies (8 atoms, 72 k-points, bands at 12 k-points): 12 s on 16 vCPUs (AMD EPYC).", "Together these used 41 vCPU-minutes."]}}